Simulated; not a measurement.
{"formula": "RhIn3", "space_group": "P4_2/mnm", "property": "Seebeck coefficient against doping and temperature", "of": {"carriers": "electrons"}, "method": {"name": "Boltzmann equation at a constant relaxation time, on HSE06's bands with spin–orbit coupling, as our own script fitted them to its levels and r²SCAN's", "program": "The DFT code and BoltzTraP2 26.3.1", "known_error": "In our tests on five undoped semimetals at 300 K, it had the wrong sign in two, and missed the measured coefficients by 8 to 79 μV/K, while it gave another, Fe₂VAl, a false gap of about 1 eV. In later tests with the DFT code on ScAs and WSi₂, whose bands overlap by over 1 eV, it had the right signs, and missed their small coefficients by up to 7 μV/K. Our only test on a doped crystal whose bands overlap by over 0.1 eV in r²SCAN was Cu₃SbSe₄, which is really a semiconductor, and there it missed measured coefficients by up to 370 μV/K."}, "notes": ["Each mass is that of one parabolic band with as many electrons and the same conductivity or Seebeck coefficient. Those are of the electrons alone, and count the undoped crystal's own among them.", "The values without an axis are for grains of all orientations side by side.", "While one sign of carrier conducts, the coefficient depends on how the relaxation time changes with energy, and not on its length. The second set of values has scattering in proportion to the density of states, which in doped crystals missed measurements by more, nearly always falling short, and sometimes had the wrong sign. Among undoped semimetals it had the measured sign in CoSi, NbP, NbAs, TaAs and ScAs, but on r²SCAN's bands not in Fe₂VAl.", "Doping only moves the Fermi level in the static crystal's bands, which is crude at 10²¹ per cm³. Phonon drag and polarons are left out, and whether the crystal can be so doped or so heated isn't calculated."], "caution": "Some of these results are doubtful; see the notes after them.", "values": {"net_doping_per_cm3": [1e+18, 1e+19, 1e+20, 1e+21], "seebeck_coefficient_microvolt_per_K": {"300 K": [-2, -2, -2, 0], "600 K": [-4, -4, -4, -4], "900 K": [-10, -10, -10, -13]}, "seebeck_coefficient_with_scattering_by_density_of_states_microvolt_per_K": {"300 K": [-8, -8, -7, 3], "600 K": [-14, -14, -13, 7], "900 K": [-18, -18, -16, 7]}, "seebeck_coefficient_by_axis_microvolt_per_K": {"a": {"300 K": [-8, -8, -7, -5], "600 K": [-16, -16, -15, -13], "900 K": [-24, -24, -24, -23]}, "c": {"300 K": [6, 7, 7, 11], "600 K": [12, 12, 13, 13], "900 K": [11, 11, 12, 5]}}, "conductivity_over_relaxation_time_1e18_per_ohm_m_s": {"300 K": [160, 160, 160, 160], "600 K": [150, 150, 150, 160], "900 K": [150, 150, 150, 160]}, "conductivity_over_relaxation_time_by_axis_1e18_per_ohm_m_s": {"a": {"300 K": [140, 140, 140, 150], "600 K": [140, 140, 140, 160], "900 K": [140, 140, 140, 160]}, "c": {"300 K": [190, 190, 190, 160], "600 K": [190, 190, 190, 160], "900 K": [180, 180, 180, 170]}}, "undoped_seebeck_coefficient_microvolt_per_K": {"300 K": -2, "600 K": -4, "900 K": -10}, "undoped_seebeck_coefficient_with_scattering_by_density_of_states_microvolt_per_K": {"300 K": -8, "600 K": -15, "900 K": -18}, "undoped_seebeck_coefficient_by_axis_microvolt_per_K": {"a": {"300 K": -8, "600 K": -16, "900 K": -24}, "c": {"300 K": 6, "600 K": 12, "900 K": 11}}, "undoped_conductivity_over_relaxation_time_1e18_per_ohm_m_s": {"300 K": 160, "600 K": 150, "900 K": 150}, "undoped_conductivity_over_relaxation_time_by_axis_1e18_per_ohm_m_s": {"a": {"300 K": 140, "600 K": 140, "900 K": 140}, "c": {"300 K": 190, "600 K": 190, "900 K": 180}}, "undoped_carriers_of_each_sign_per_cm3": {"300 K": 7.3e+20, "600 K": 7.6e+20, "900 K": 8.2e+20}, "fermi_level_above_the_conduction_band_bottom_eV": {"300 K": [0.5, 0.5, 0.51, 0.65], "600 K": [0.5, 0.5, 0.51, 0.65], "900 K": [0.5, 0.5, 0.52, 0.64]}, "conductivity_mass_in_electron_masses": {"300 K": [0.26, 0.26, 0.27, 0.31], "600 K": [0.27, 0.27, 0.27, 0.32], "900 K": [0.29, 0.29, 0.29, 0.33]}, "seebeck_mass_in_electron_masses": {"300 K": [0.61, 0.61, 0.61, 0.6], "600 K": [0.62, 0.62, 0.62, 0.67], "900 K": [0.65, 0.65, 0.66, 0.75]}, "highest_power_factor_over_relaxation_time_1e10_W_per_m_K2_s": {"300 K": 0.061, "600 K": 0.3, "900 K": 2.7}, "doping_at_that_power_factor_per_cm3": {"300 K": 1e+17, "600 K": 1e+17, "900 K": 1e+21}, "seebeck_coefficient_at_that_power_factor_microvolt_per_K": {"300 K": -2, "600 K": -4, "900 K": -13}, "overlap_of_these_bands_eV": 0.93}, "structure": {"cell": {"a": 7.027, "c": 7.189}, "sites": [["Rh", "4f", 0.1561, 0.1561, 0], ["In", "4c", 0, 0.5, 0], ["In", "8j", 0.3485, 0.3485, 0.2579]], "relaxed_in": "r²SCAN", "starting_structure": "a calculated one from the Materials Project"}, "ground_state": {"method": "r²SCAN", "program": "dft", "energy_above_hull_meV_per_atom": 0, "magnetic_order": "none"}, "notes_on_the_results": {"notes": ["The bands are r²SCAN's, corrected by a fit to HSE06's own levels at 48 k-points. Near the edges the fit misses a point that is left out of it by about 16 meV, on average.", "The bands have an overlap of 0.93 eV, against an overlap of 0.76 eV in r²SCAN with spin–orbit coupling. A narrow gap or an overlap can change much with the method, and these results with it.", "Within 0.3 eV of their bottom, the conduction bands have minima at a point near k = (0.08, 0, 0) (4 valleys) and at Γ (one valley, 0.11 eV higher). Here k is in the reciprocal axes of the conventional cell. Valleys with a barrier of under 15 meV between them count as one.", "BoltzTraP2 interpolated the bands from 609 k-points that symmetry leaves distinct, and misses further points in and around the overlap by about 4 meV.", "If the real crystal has a gap, even HSE06 may leave it too narrow or closed, since the structure was relaxed without one, which can move the bonds that set it.", "The undoped crystal's own electrons and holes change the coefficient by 10 μV/K or more up to 10²¹ per cm³ at 300 K, up to 10²¹ at 600 K and up to 10²¹ at 900 K, and the second set's often at heavier doping and lower temperature too. Those values hang on the overlap, and on giving electrons and holes the same relaxation time.", "The undoped values hang on the overlap, and the coefficient above all on the assumption that electrons and holes have the same relaxation time.", "The highest power factor is sought among the dopings of 10¹⁷ to 10²¹ per cm³ that give the coefficient the carriers' own sign, and leave the Fermi level within 0.5 eV of the overlap. At 300, 600 and 900 K it is still rising at one of those limits. At 300, 600 and 900 K its coefficient is under 100 μV/K in size, so the carriers' own conduction of heat would leave a poor thermoelectric.", "The remaining notes are on the crystal's structure and ground state.", "Learned potentials relaxed some other structures of this formula and put them higher, and DFT didn't calculate them, so one may still be lower."]}, "run_times": {"this_property": ["r²SCAN+SOC single point with band energies, 14 runs (16 atoms, 150 k-points): from 33 s (bands at 6 k-points) to 67 s (bands at 63 k-points) on 16 vCPUs (AMD EPYC), summing to 12 min.", "Gaussian-process model of a hybrid's correction to the bands, 4 runs: 1 to 2 s each on 4 vCPUs (AMD EPYC), summing to 7 s.", "HSE06+SOC single point with band energies, 7 runs (16 atoms, 3×3×3 k-mesh, bands at 6 k-points, light settings): 8.1 to 14 min each on 16 vCPUs, summing to 71 min.", "BoltzTraP2, band interpolation and Boltzmann transport (16 atoms, 18 bands, 609 irreducible k-points): 14 s on 4 vCPUs (AMD EPYC).", "BoltzTraP2, band interpolation and search for valleys (16 atoms, 18 bands, 609 irreducible k-points): 8 s on 4 vCPUs (AMD EPYC).", "Together these used 22 vCPU-hours."]}}